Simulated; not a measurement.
{"formula": "NiGeAs", "space_group": "Pmn2_1", "property": "optical response and colour of a metal", "method": {"name": "r²SCAN", "program": "dft", "known_error": "In our tests on 21 metals, its reflectance near 633 nm missed the measured one by 4 percentage points in the median, but by 19 to 28 in copper, TiN and AuAl₂, and in an earlier test by 38 in VN."}, "notes": ["The spectrum is that of independent particles, without local fields or spin–orbit coupling. The free electrons' damping isn't calculated, but taken as 0.1 eV. The transitions between bands are smeared by 0.1 eV, and their lifetimes, which would smooth peaks and dips, are left out.", "A reflectance is a flat surface's at normal incidence, and the colour is that of its mirror reflection in daylight. They and ε are means over polarisations. The film is free-standing and has that mean ε, and the sunlight is AM1.5G. The sphere is far smaller than the wavelength, and a value for a range is a mean over photon energy.", "The lowest plasmon is taken as the first energy at which ε₁ rises through zero with an ε₂ under 2, or under 5 if that zero is sharp. The strongest peak of energy loss can lie far higher. Over 8 eV ε₁ often grazes zero, so the plasmon can be many eV wide, and another zero could have counted. Its energy hasn't been tested against measurement."], "values": {"unscreened_plasma_energy_of_free_electrons_eV": 3.91, "least_unscreened_plasma_energy_over_polarisations_eV": 2.43, "polarisation_of_plasmon_and_onset": "along a", "lowest_plasmon_eV": 19.34, "interband_onset_eV": null, "reflectance_percent": {"450 nm": 57, "550 nm": 55, "633 nm": 56, "650 nm": 56}, "permittivity_at_633_nm": {"ε1": 13, "ε2": 30}, "interband_ε2": {"0.5 eV": 14, "0.75 eV": 17, "1 eV": 22, "1.25 eV": 25, "1.5 eV": 23, "2 eV": 29, "3 eV": 28, "5 eV": 10}, "colour_CIELAB": {"L*": 79, "a*": 0, "b*": -2, "C*": 2}, "sunlight_absorbed_by_an_opaque_piece_percent": 44, "daylight_through_a_10_nm_film_percent": 14, "width_of_hyperbolic_range_eV": 0.38, "absorption_of_a_small_sphere_in_water_um2_per_um3": {"400 to 700 nm": 7.8, "700 to 1350 nm": 3.6}, "mean_interband_ε2_from_800_to_2500_nm": 21}, "structure": {"cell": {"a": 2.995, "b": 5.266, "c": 5.946}, "sites": [["Ni", "2a", 0, 0.2416, 0], ["Ge", "2a", 0, 0.4352, 0.3637], ["As", "2a", 0, 0.0719, 0.6318]], "relaxed_in": "r²SCAN", "starting_structure": "a calculated one from the Alexandria database"}, "ground_state": {"method": "r²SCAN", "program": "dft", "energy_above_hull_meV_per_atom": 37, "magnetic_order": "none"}, "notes_on_the_results": {"notes": ["The free electrons' plasma energy is 3.91 eV (5.7 along a, 2.6 along b and 2.4 along c). The plasmon is given for light polarised along a, where the crystal conducts best. That polarisation's ε₁ first rises through zero at 1.12 eV, but with an ε₂ of 20 that is too damped to count as a plasmon. The lowest zero that is sharp, or has little loss, is the plasmon at 19.34 eV.", "Up to 8 eV, the mean ε₂ of the transitions between bands has a local peak of 31 at 2.5 eV. For light polarised along a, the ε₂ of the transitions between bands is already over 1 at 0.3 eV, the lowest energy that is looked at, so no onset is given. A clear window, in which it stays under 1 just above the plasmon, is looked for only where the plasmon lies under 5 eV.", "At 633 nm, depending on the polarisation, it reflects 53% along a, 57% along b and 58% along c, a contrast of 5 points.", "The absorption of a small sphere of it in water has no strong, clear peak between 0.5 and 5 eV, but rises to 49 μm² per μm³ by 5 eV. The sphere's plasmon needs ε₁ near −3.5 and a small ε₂.", "From 0.40 eV to 0.78 eV the crystal is hyperbolic: ε₁ is negative for one polarisation and positive for another, and in both larger in size than ε₂. The loss matters least at 0.69 eV, where ε is −35 + 23i along a, 20 + 14i along b and 32 + 27i along c. Its lower end is set by the positive ε₁, and just beyond it ε is 17 + 18i along c. Its upper end is set by the negative ε₁, and just beyond it ε is −21 + 21i along a."]}, "run_times": {"this_property": ["r²SCAN single point with independent-particle optics (6 atoms, 600 k-points, 300-point k-mesh for the optics, 87 bands, k·p interpolation between the k-points): 2.1 min on 4 vCPUs (Intel Xeon)."]}}